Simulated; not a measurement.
{"formula": "Li3YBi2", "space_group": "P-3m1", "property": "electron–phonon coupling and superconductivity", "method": {"name": "An attempt at harmonic phonons and their coupling to the electrons by linear response in PBEsol, with spin–orbit coupling, and then at the isotropic Eliashberg equations, with an assumed μ* of 0.13, the conventional value (arXiv:cond-mat/9604124), which we take at the phonons' root mean square energy", "program": "dft"}, "notes": ["The second relaxation has no spin–orbit coupling.", "It's in PBEsol since we don't run r²SCAN's linear response with spin–orbit coupling."], "caution": "Some of these results are doubtful; see the notes after them.", "structure": {"cell": {"a": 4.633, "c": 7.323}, "sites": [["Li", "1a", 0, 0, 0], ["Li", "2d", "1/3", "2/3", 0.1478], ["Y", "1b", 0, 0, 0.5], ["Bi", "2d", "1/3", "2/3", 0.7472]], "relaxed_in": "r²SCAN", "starting_structure": "a calculated one from the Materials Project"}, "values": {"electron_phonon_coupling_lambda": null, "superconducting_temperature_K": null}, "ground_state": {"method": "r²SCAN", "program": "dft", "energy_above_hull_meV_per_atom": 0, "magnetic_order": "none"}, "notes_on_the_results": {"notes": ["No value is given. The run for the linear response has 6.2 times as many states at the Fermi level as the ground state's, so its coupling could be that of another state. Relaxed again, its volume is 3.3% smaller.", "The run's numbers follow all the same. They may be far off.", "The DFT code relaxed the crystal again in PBEsol, where its volume is 3.3% smaller. Linear response gave its harmonic phonons and their coupling to the electrons, with spin–orbit coupling, on a mesh that stands for a supercell 14 Å wide. The electrons' smearing of 0.4 eV, with which the phonons were calculated, can hide a weak charge-density wave. For the sums over the Fermi surface, the phonons and their coupling were interpolated onto a much denser mesh.", "Coupling: λ = 0.15, with 0.12 states per eV per atom at PBEsol's Fermi level. The phonons that couple have a logarithmic mean of 12.4 meV and a root mean square of 18.4 meV, so λ⟨ω²⟩ = 50 meV². That product goes inversely as the mass of the atoms that move, so it weighs light atoms most, and compares the strength of scattering only between crystals of like masses. The highest phonon is 47.9 meV.", "Phonons under 13.7 meV give half of λ. By wavevector, the 21% of the zone that couples most strongly gives half. The three lowest of the 18 branches give 29%. By the atoms that move, Li gives 0.03, Y gives 0.05 and Bi gives 0.06.", "Transition: the isotropic Eliashberg equations give none down to 0.1 K with an assumed repulsion of μ* = 0.13, or even 0.10.", "The coupling makes the electrons 1 + λ = 1.15 times as heavy, and with that their heat capacity over the temperature is γ = 2.01 mJ/(mol K²) per formula unit. The bands alone give a plasma energy of E = 1.8 eV and a Fermi speed of v = 0.48 × 10⁶ m/s, in the mean over directions. With no isotropic transition, no gap, penetration depth or coherence length is given.", "With an eighth of the points on the mesh for the Fermi surface, λ comes out 1% higher. The full mesh's density of states is within 3% of the converged one. The phonons' own mesh wasn't refined. At q = (0.5, 0, 0) and q = (0.5, 0, 0.5) in the reciprocal axes of the cell that is given, where a distortion would double the primitive cell, the phonons are merely interpolated, so an instability there could be missed.", "The remaining notes are on the crystal's structure and ground state.", "The ground state's bands, in r²SCAN, touch or overlap only slightly, and that functional can close a real gap.", "Spin–orbit coupling takes the ground state's density of states at the Fermi level from 0.02 to 0.07 per eV per atom."], "on_the_method": {"known_error": "In our tests on 11 heavy superconductors it gave 0.4 to 3.4 times the measured transition temperatures, and typically 0.8 times. Those runs had passed the checks that this one failed."}}, "run_times": {"this_property": ["PBEsol single point, 2 runs (6 atoms): 5 s (100 k-points) and 10 s (847 k-points) on 4 vCPUs (Intel Xeon).", "PBEsol relaxation (6 atoms, 320 k-points, 5 steps): 13 s on 4 vCPUs (Intel Xeon).", "PBEsol+SOC DFPT electron–phonon coupling with its ground state, Boltzmann resistivity and Eliashberg equations (6 atoms, 144 k-points, 18-point q-mesh, 3,888-point fine k- and q-mesh): 29 min on 60 vCPUs (Intel Xeon).", "Together these used 29 vCPU-hours."]}}